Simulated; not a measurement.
{"formula": "K2NaInBr4", "space_group": "P2/m", "property": "orbital make-up of the electronic states", "method": {"name": "r²SCAN+rVV10, with Löwdin's projections of the states", "program": "our DFT code", "known_error": "In our tests on 61 crystals, our DFT code and VASP agreed within 0.05 eV on a centre and 1 point on a share nine times in ten, but another choice of orbitals often changes a share by 10 to 60% of itself, and typically moves a centre by 0.1 eV, or by 0.3 for an early metal's d and 0.7 for a metal's p."}, "notes": ["Our DFT code projects the states on free atoms' orbitals, made orthogonal by Löwdin's method, and our own script averages over energy, so counts and shares are approximate.", "A shell's centre is the mean energy of the middle 80% of its filled states, over all its element's atoms, and its marks are the means around their 10% and 90% points. Its count includes its share of the bonds, so a formally empty shell has one too.", "Energies are from the valence-band top, and states are counted down to −17 eV. A shell may have gaps between its marks, so its centre is a mean and needn't be a level. Weight in a distant band can pull a mark far out, and the centre too.", "The shares of the highest filled and the lowest empty state are means over any states that are degenerate with them. Those within 0.3 eV can differ, since a flatter band nearby can outweigh that state.", "The rest of the states lies in shells that aren't named, such as most elements' outer s, or in no orbital, as between the atoms. Most metals' empty p shells aren't projected on, so their neighbours' counts and shares take in part of that weight.", "These states are calculated without spin–orbit coupling, which would split Br 4p and In 5p.", "The remaining notes are on the crystal's structure and ground state.", "The gap of a halide in r²SCAN+rVV10 is typically 25 to 35% too narrow, by our tests."], "structure": {"cell": {"a": 7.772, "b": 4.516, "c": 7.966, "beta": 109.18}, "sites": [["K", "1a", 0, 0, 0], ["K", "1f", 0, 0.5, 0.5], ["Na", "1e", 0.5, 0.5, 0], ["In", "1g", 0.5, 0, 0.5], ["Br", "2m", 0.2663, 0, 0.7694], ["Br", "2n", 0.2575, 0.5, 0.2349]], "relaxed_in": "r²SCAN+rVV10", "starting_structure": "a calculated one from the Alexandria database"}, "values": {"filled_shells": {"K 3p": {"electrons_per_atom": 6.0, "centre_eV": -13.17, "lower_mark_eV": -13.5, "upper_mark_eV": -12.9}, "In 5s": {"electrons_per_atom": 1.9, "centre_eV": -2.28, "lower_mark_eV": -4.3, "upper_mark_eV": -0.1}, "In 5p": {"electrons_per_atom": 0.9, "centre_eV": null, "lower_mark_eV": null, "upper_mark_eV": -2.3}, "Br 4p": {"electrons_per_atom": 5.6, "centre_eV": -2.34, "lower_mark_eV": -3.2, "upper_mark_eV": -1.7}}, "shares_within_0.3_eV_of_the_valence_band_top_percent": {"Br 4p": 50, "In 5s": 47, "the rest": 4}, "shares_within_0.3_eV_of_the_conduction_band_bottom_percent": {"In 5p": 60, "Br 4p": 7, "In 5s": 1, "the rest": 32}, "shares_of_the_highest_filled_state_percent": {"Br 4p": 54, "In 5s": 42, "the rest": 3}, "shares_of_the_lowest_empty_state_percent": {"In 5p": 57, "Br 4p": 6, "the rest": 37}}, "ground_state": {"method": "r²SCAN+rVV10", "program": "our DFT code", "energy_above_hull_meV_per_atom": 42, "magnetic_order": "none"}, "notes_on_the_results": {"notes": ["Part of In 5p lies far down, among the s bands, which pull its lower mark down to −14.6 eV, and can pull its centre too, which comes out at −4.41 eV, so neither is given as a value.", "The highest energy at which K 3p holds most of the states is −12.81 eV, and the next band begins 8.35 eV above that."]}, "run_times": {"this_property": ["Our DFT code, r²SCAN+rVV10 single point with density of states (8 atoms, 96 k-points, 768-point k-mesh for the density of states): 21 s on 16 vCPUs (Intel Xeon)."]}}